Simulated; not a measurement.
{"formula": "NbCoNiGa", "space_group": "F-43m", "property": "magnetic moments under pressure", "method": {"name": "r²SCAN, from cells of slightly less and more volume with the shape and atoms relaxed, at 0 K", "program": "dft", "known_error": "In our tests of r²SCAN on three strongly magnetic metals, the net moment's fall with pressure was within 12% of the measured one in two of them, but three times too small in YFe₂, and in 29 crystals whose d ln m/d ln V was 1 or more, another meta-GGA found no magnetic order in half, and typically differed by a factor of two in the rest."}, "notes": ["The remaining notes are on the crystal's structure and ground state.", "r²SCAN puts the magnetic metals Cr, Fe and Co too low in energy beside many of their compounds, so one that has been made can seem unstable, most of all where that element is among its competing phases.", "r²SCAN can give a metal moments that are too large, or that the real one lacks, and can choose the wrong order."], "caution": "The crystal's structure or ground state is in some doubt; see the notes after the results.", "structure": {"cell": {"a": 5.949}, "sites": [["Nb", "4a", 0, 0, 0], ["Co", "4c", 0.25, 0.25, 0.25], ["Ni", "4d", 0.75, 0.75, 0.75], ["Ga", "4b", 0.5, 0.5, 0.5]], "relaxed_in": "r²SCAN", "starting_structure": "a calculated one from the Alexandria database"}, "values": {"log_moment_slope_with_log_volume": 0.99, "hydrostatic_bulk_modulus_GPa": 192}, "ground_state": {"method": "r²SCAN", "program": "dft", "energy_above_hull_meV_per_atom": 63, "magnetic_order": "antiferromagnetic"}, "notes_on_the_results": {"notes": ["With 2% less and more volume (steps of 0.02 in ln V), and the shape and atoms relaxed, in the same magnetic order, the pressure changes by +4.00 and −3.66 GPa, which is a bulk modulus of 192 GPa.", "The integral of the spin density's size, which is 0.47 μB per atom, changes by −2.03% when squeezed and by +1.91% when stretched, so d ln m/d ln V is 0.99.", "The remaining notes are on the crystal's structure and ground state.", "The crystal's relaxation began in space group I-4m2 with 4 atoms in the primitive cell, and ended within 0.03 Å of the higher symmetry of space group F-43m.", "In its magnetic order, a distortion strains the crystal by up to 0.5% and shifts atoms by up to 0.03 Å, which is averaged out in the structure that is given."]}, "run_times": {"this_property": ["r²SCAN relaxation in a fixed cell, 5 runs (8 atoms, 864 k-points, spin-polarised): from 20 s (1 step) to 46 s (4 steps) on 16 vCPUs (Intel Xeon), summing to 2.2 min."]}}